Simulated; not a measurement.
{"formula": "Cs2BaU2O7", "space_group": "I4/mmm", "property": "effective masses", "method": {"name": "r²SCAN+U without spin–orbit coupling or phonons, as the bare bands' conductivity masses, averaged over each edge's carriers at 300 K", "program": "The DFT code and BoltzTraP2 26.3.1"}, "notes": ["A carrier's mass is the harmonic mean over directions.", "The distance to the next band is the least at one k-point, among the states within 0.1 eV of the edge.", "The masses are averaged over magnetic domains.", "The moments are held in their order, which a real crystal may have lost at 300 K. Another order, even of nearly the same energy, can halve or double a heavy mass.", "Values are capped at 50 mₑ. A heavier mass is only rough, and the interpolation's noise can make it far too light.", "These masses can depend strongly on the U, and with the same U two codes differed by a quarter in one of our tests. Real carriers in such a crystal may hop as small polarons, which are left out.", "In reality an actinide's 5f bands are much changed by spin–orbit coupling and by correlation, which are left out, so the figures for any edge that is made of them are only a rough guide.", "The remaining notes are on the crystal's structure and ground state.", "The ground state's moments on uranium are the spins alone, without the orbital moments that spin–orbit coupling brings. The real moments on uranium, and their order, may be quite different, or they may vanish.", "In our tests on UO₂, CeO₂ and CeF₃, the gap in r²SCAN+U was about 1 to 3 eV too narrow (against the measured gaps in Chen and Kaltsoyannis, J. Phys. Chem. C 126, 11426, 2022; Lukens et al., Chemical Science, 2023; and Itoh et al., Journal of Luminescence, 2009).", "With spin–orbit coupling a gap in r²SCAN+U is usually too narrow, so it needn't be nearer the real one than the gap without.", "r²SCAN+U can choose the wrong magnetic order, or give one to a crystal that really has none."], "caution": "Some of these results are doubtful; see the notes after them.", "structure": {"cell": {"a": 4.405, "c": 23.786}, "sites": [["Cs", "4e", 0, 0, 0.1928], ["Ba", "2a", 0, 0, 0], ["U", "4e", 0, 0, 0.4082], ["O", "2b", 0, 0, 0.5], ["O", "4e", 0, 0, 0.3249], ["O", "8g", 0, 0.5, 0.0829]], "relaxed_in": "r²SCAN+U (U = 1 eV on uranium)", "starting_structure": "a calculated one from the Alexandria database"}, "values": {"electron_mass_mₑ": 4.2, "electron_masses_by_direction_mₑ": {"in the ab plane": 2.9, "along c": "over 50"}, "electron_density_of_states_mass_mₑ": 8.2, "effective_density_of_conduction_states_at_300_K_per_cm3": 5.9e+20, "distance_to_the_next_conduction_band_of_its_spin_eV": 0.0, "hole_mass_mₑ": "over 50", "hole_masses_by_direction_mₑ": {"in the ab plane": "over 50", "along c": "over 50"}, "hole_density_of_states_mass_mₑ": 40, "effective_density_of_valence_states_at_300_K_per_cm3": 6.3e+21, "distance_to_the_next_valence_band_of_its_spin_eV": 0.0}, "ground_state": {"method": "r²SCAN+U", "program": "dft", "energy_above_hull_meV_per_atom": 0, "magnetic_order": "antiferromagnetic"}, "notes_on_the_results": {"notes": ["Electrons: 2.85 mₑ in the ab plane and 260 along c, with a harmonic mean of 4.25. Their density-of-states mass, with all bands and valleys, is 8.16 mₑ. At the edge's own wavevector, the next band of its spin lies 0.02 eV higher. Among the states within 0.1 eV of the edge, that vertical distance falls to zero.", "Holes: 400 mₑ in the ab plane and 6700 along c, with a harmonic mean of 580. Their density-of-states mass, with all bands and valleys, is 39.8 mₑ. Two bands of one spin meet at the edge, to within 5 meV.", "The magnetic cell is twice as large as the crystal's primitive cell. That folds the bands, so the next band can be the same one, brought from another wavevector."], "on_the_method": {"known_error": "We have no test on magnets or on bands as narrow as its electrons' and holes', whose masses depend strongly on the functional and the U, and whose real carriers often hop as small polarons."}}, "run_times": {"this_property": ["r²SCAN+U single point with band energies, 5 runs (24 atoms, 100 k-points, spin-polarised): from 26 s (bands at 35 k-points) to 4.2 min (bands at 320 k-points) on 16 vCPUs, summing to 14 min.", "BoltzTraP2, band interpolation and Boltzmann transport (24 atoms, 22 bands, 347 irreducible k-points): 6 s on 4 vCPUs (AMD EPYC).", "Together these used 3.6 vCPU-hours."]}}